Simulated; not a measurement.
{"fragment": "Mo(CH2CHCH2)Cp(CO)2", "formula": "MoC10H10O2", "abbreviations": {"Cp": "cyclopentadienyl, C5H5"}, "face": "Mo(110)", "about": "Part of a network of reactions for the thermal atomic layer deposition of Mo on itself. The slab was cut from the crystal at rev-vdW-DF2's lattice (a = 3.149 Å), and is 6.7 Å thick, with its lowest 50% of atoms held. In rev-vdW-DF2's tests of this slab with Cl, CO and an adatom, a finer k-mesh than the energies' moved an energy of adsorption by up to 0.03 eV (1.5%), a wider cell (where the site was the same) by 0.02 eV (0.8%), and more held layers by 0.02 eV (0.9%), where the percentages are of those energies' mean size. ", "method": "Plane-wave PAW DFT. rev-vdW-DF2 made the structures and vibrations, from starts that learned potentials proposed, and r²SCAN+rVV10, optB88-vdW and RPBE are single points on those structures. optB88-vdW is close kin to rev-vdW-DF2, so their agreement shows little, and RPBE has no dispersion, so it binds large fragments too weakly. A star marks what is adsorbed. Each fragment is alone in its cell on a clean face, where a film that grows is crowded and rough. Energies are electronic, with no zero-point energy unless they say so. The slab is Mo100, with its lowest 50 atoms held, in a cell of 1.75 nm² by 25 Å, with a dipole correction. Its k-mesh is 2×2 shifted for structures and 3×3 for energies, which are extrapolated from a Gaussian smearing of 0.2 eV. Each energy had a search for lower electronic states. rev-vdW-DF2's also tested for a magnet, and the other methods have spin only where it found one. Free molecules and solids were relaxed in rev-vdW-DF2 too, in cells and meshes of their own, and each method has one cutoff for them and the slab. Atoms count as bonded within 1.22 times the sum of their covalent radii plus 0.1 Å, and hollows of different stacking aren't told apart. Wavenumbers are with the slab held still, so by the reduced mass the stretch of a bond to one of its atoms is too low, by up to about half where that atom is much the lighter.", "search": "The learned potential PET-MAD relaxed 112 starts, which were made by bringing the free molecule down onto the face, and as that could put its centre on the slab, 72 more that were docked. It then tried 96 changes to the lowest. Another learned potential relaxed 144 more starts. DFT relaxed 4 of the proposed structures.", "known_errors": ["Against 9 binding energies of H, O and small molecules on Ru, Rh and Ir, derived from measurements, the mean absolute error was 0.33 eV (29% of the mean size) in rev-vdW-DF2, 0.49 (43%) in r²SCAN+rVV10, 0.33 (29%) in optB88-vdW and 0.29 (25%) in RPBE. In rev-vdW-DF2, all of them were too strong. RPBE's error is mostly that of NH₃ and two alkanes, which it binds too weakly or not at all. In rev-vdW-DF2, 7 differences between them of over 0.2 eV (0.61 on average) were 25% off, and 100% had the right sign. So rev-vdW-DF2 missed our pass mark (0.2 eV and 25%, with differences under 50% off and 85% right in sign). Trends between faces are barely tested. No measured case had a halogen, a precursor or a large ligand, or was on Mo or a compound.", "In all 26 whole reactions that were checked against tabulated enthalpies (of metal halides, carbonyls and RuO₄), all four methods put the way from the gaseous precursor to the film too far uphill, by a mean 1.6 to 1.9 eV a molecule (47% to 57% of the mean size). Their spread doesn't show this error, and how it's shared among the steps is unknown.", "A random 75 early fragments were searched again, about three times as hard and from another seed. In rev-vdW-DF2 that found a state over 0.1 eV lower (3% of a mean formation energy) in 6 of them, by at most 0.8 eV. The larger ones among them had had about 50 to 65 starts on PET-MAD, where later ones have 112."], "first_starts_that_became_something_else_on_PET-MAD": {"Mo(cyclo[CCHCHCHCH])(CH2CHCH2)(CO)2* + H*": 5, "Mo(CH2CHCH)Cp(CO)2* + H*": 4, "MoH(cyclo[CCHCHCHCH])(CH2CHCH2)(CO)2*": 4, "MoCp(CO)2* + CH2CHCH2*": 3, "others": 3}, "adsorption_energy_eV": {"reaction": "Mo(CH2CHCH2)Cp(CO)2(g) → Mo(CH2CHCH2)Cp(CO)2*", "rev-vdW-DF2": -5.17, "r²SCAN+rVV10": -5.74, "optB88-vdW": -4.85, "RPBE": -2.33, "range": "3.41 eV, 75% of their mean size (0.89 eV without RPBE)", "signs": "agree"}, "formation_energy_eV": {"reaction": "Mo(solid) + 10 CH4(g) + 2 H2O(g) → Mo(CH2CHCH2)Cp(CO)2* + 17 H2(g)", "rev-vdW-DF2": 7.32, "r²SCAN+rVV10": 8.36, "optB88-vdW": 7.36, "RPBE": 11.39, "range": "4.07 eV, 47% of their mean size (1.04 eV without RPBE)", "signs": "agree"}, "desorption": {"about": "Whole, by detailed balance with an ideal gas, assuming that every collision sticks with no barrier, on 15 sites a nm². It may react sooner. The adsorbate's atoms vibrate harmonically on a rigid slab, with imaginary modes and those under 50 cm⁻¹ raised to that, which understates the entropy of what is loosely bound.", "°C": [200, 300, 400], "rev-vdW-DF2_zero_point_change_on_adsorbing_eV": -0.19, "free_energy_of_adsorption_at_10_Pa_eV": {"rev-vdW-DF2": [-3.71, -3.37, -3.04], "r²SCAN+rVV10": [-4.28, -3.94, -3.61], "optB88-vdW": [-3.39, -3.05, -2.72], "RPBE": [-0.87, -0.53, -0.19]}, "log10_rate_constant_per_s": {"rev-vdW-DF2": [-35.8, -26.0, -19.1], "r²SCAN+rVV10": [-41.9, -31.0, -23.4], "optB88-vdW": [-32.4, -23.2, -16.7], "RPBE": [-5.5, -1.0, 2.2], "range": [36.4, 30.0, 25.6], "range_without_RPBE": [9.5, 7.8, 6.7]}}, "in_rev-vdW-DF2": {"bonded": "Mo to 4 Mo; C to 3 Mo (×3); H to 1 Mo; C to 1 Mo; C to 2 Mo; O to 1 Mo; O to 2 Mo", "bonds_to_the_slab_Å": {"Mo1–Mo(s)": [2.65, 2.98, 3.17, 3.29], "C2–Mo(s)": [2.31, 2.35, 2.39], "H3–Mo(s)": [2.08], "C5–Mo(s)": [2.19], "C7–Mo(s)": [2.31, 2.42], "C20–Mo(s)": [2.16, 2.25, 2.35], "O21–Mo(s)": [2.06], "C22–Mo(s)": [2.08, 2.28, 2.37], "O23–Mo(s)": [2.12, 2.33]}, "own_bonds_Å": {"C2–H3": 1.15, "Mo1–C5": 2.6, "C2–C5": 1.51, "C5–C7": 1.47, "Mo1–C10": 2.38, "Mo1–C12": 2.36, "C10–C12": 1.42, "Mo1–C14": 2.35, "C12–C14": 1.42, "Mo1–C16": 2.38, "C14–C16": 1.43, "Mo1–C18": 2.41, "C10–C18": 1.43, "C16–C18": 1.41, "Mo1–C20": 2.1, "C20–O21": 1.33, "Mo1–C22": 2.07, "C22–O23": 1.37}, "bader_charge_e": -2.7, "bader_charges_e": {"Mo1": 1.14, "C2": -0.46, "C5": -0.3, "C7": -0.36, "C10": -0.14, "C12": -0.09, "C14": -0.11, "C16": -0.1, "C18": -0.13, "C20": -0.17, "O21": -1.07, "C22": -0.28, "O23": -1.08}, "work_function_eV": {"clean": 4.84, "with_it": 4.04}, "d_band_centre_of_the_bonded_atoms_when_clean_eV": -0.2, "largest_move_of_a_slab_atom_Å": 0.23, "wavenumbers_cm-1": "60 81 90 130 144 148 162 174 220 238 251 277 306 318 330 335 342 363 366 377 398 434 437 488 523 572 580 592 625 666 708 798 819 822 828 837 904 917 930 974 992 998 1007 1008 1050 1057 1063 1088 1096 1116 1117 1205 1250 1292 1333 1353 1357 1416 1427 2390 2569 2723 3000 3057 3127 3138 3142 3157 3161", "poses_and_their_eV_above_it_on_the_structures_mesh": [["Mo to 4 Mo; C to 3 Mo (×3); H to 1 Mo; C to 1 Mo; C to 2 Mo; O to 1 Mo; O to 2 Mo", 0.0], ["Mo to 4 Mo; C to 3 Mo (×3); H to 1 Mo; C to 1 Mo; C to 2 Mo; O to 2 Mo (×2)", 0.01], ["Mo to 3 Mo; C to 2 Mo (×3); H to 1 Mo; C to 3 Mo (×2); O to 2 Mo; O to 1 Mo", 0.02], ["Mo to 4 Mo; C to 2 Mo (×3); H to 1 Mo; C to 3 Mo (×2); O to 2 Mo; O to 1 Mo", 0.29]], "structure_Å": "Mo1 0.00 0.00 2.34; C2 -1.61 -3.36 1.71; H3 -2.57 -3.93 2.00; H4 -0.77 -3.96 2.15; C5 -1.67 -1.99 2.34; H6 -1.25 -1.95 3.35; C7 -2.94 -1.30 2.04; H8 -3.84 -1.99 2.16; H9 -3.09 -0.36 2.58; C10 0.55 -0.78 4.52; H11 0.74 -1.84 4.72; C12 1.53 0.17 4.13; H13 2.58 -0.02 3.96; C14 0.88 1.43 3.98; H15 1.34 2.36 3.65; C16 -0.50 1.25 4.30; H17 -1.26 2.03 4.27; C18 -0.70 -0.10 4.65; H19 -1.65 -0.54 4.94; C20 -0.78 1.80 1.59; O21 -0.79 3.04 2.08; C22 1.86 -0.20 1.45; O23 3.20 -0.14 1.77; Mo(s) -1.38 -1.56 0.21; Mo(s) -2.15 1.06 0.10; Mo(s) 1.39 -1.62 0.00; Mo(s) 0.63 1.07 -0.01; Mo(s) -3.11 -4.09 0.00; Mo(s) -0.33 -4.16 -0.03; Mo(s) -4.11 -1.43 0.05; Mo(s) -0.37 3.61 0.14; Mo(s) 3.27 1.09 0.04; Mo(s) 4.18 -1.49 0.14"}, "run_times": ["a search for a fragment's poses with the learned potential PET-MAD (123 atoms): 1,533 s on 16 vCPUs (AMD EPYC).", "relaxations with a learned potential, and not DFT (123 atoms): 46 s on one shared H100.", "rev-vdW-DF2 relaxation of a slab, 5 runs (100 to 123 atoms): 112 to 1,221 s each on 16 vCPUs (AMD EPYC).", "rev-vdW-DF2 single point on a slab, with a search for lower electronic states, 4 runs (100 to 123 atoms): 64 to 863 s each on 16 vCPUs (AMD EPYC).", "r²SCAN+rVV10 single point on a slab, with a search for lower electronic states, 2 runs (100 to 123 atoms): 253 to 410 s each on 16 vCPUs (AMD EPYC).", "optB88-vdW single point on a slab, with a search for lower electronic states, 2 runs (100 to 123 atoms): 78 to 173 s each on 16 vCPUs (AMD EPYC).", "RPBE single point on a slab, with a search for lower electronic states, 2 runs (100 to 123 atoms): 63 to 123 s each on 16 vCPUs (AMD EPYC).", "rev-vdW-DF2 force constants of an adsorbate by finite differences in the DFT code, 4 runs (123 atoms): 1,439 to 2,027 s each on 16 vCPUs (AMD EPYC)."]}